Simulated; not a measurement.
{"formula": "Cs3Cr2Cl7", "space_group": "I4/mmm", "property": "magnetocrystalline anisotropy and orbital moments", "method": {"name": "r²SCAN with spin–orbit coupling, by second variation with a local stand-in for r²SCAN's exchange–correlation kernel in the spins' response", "program": "dft", "known_error": "On 20 ferromagnetic metals in our tests, given their measured structures and orders, it had the measured easy direction for 15 and the anisotropy constant within a factor of two for 10, but another order can reverse its sign."}, "notes": ["These values belong to the calculated collinear order, which may well not be the real one, and another order would have others.", "The finest k-mesh has 1,152 points, with 185 empty bands and a smearing of 0.1 eV.", "The remaining notes are on the crystal's structure and ground state.", "r²SCAN+U+rVV10 can choose the wrong magnetic order, or give one to a crystal that really has none."], "caution": "The crystal's structure or ground state is in some doubt; see the notes after the results.", "structure": {"cell": {"a": 5.048, "c": 26.579}, "sites": [["Cs", "2a", 0, 0, 0], ["Cs", "4e", 0, 0, 0.183], ["Cr", "4e", 0, 0, 0.4061], ["Cl", "2b", 0, 0, 0.5], ["Cl", "4e", 0, 0, 0.3134], ["Cl", "8g", 0, 0.5, 0.0931]], "relaxed_in": "r²SCAN+U+rVV10 (U = 1 eV on Cr)", "starting_structure": "a calculated one from the Alexandria database"}, "values": {"anisotropy_constant_MJ_per_m3": null}, "ground_state": {"method": "r²SCAN+U+rVV10", "program": "dft", "energy_above_hull_meV_per_atom": 20, "magnetic_order": "ferromagnetic", "kind_of_order_is_decided_in_this_method": false}, "notes_on_the_results": {"notes": ["None of the figures below is given as a value, since it is an oxide or a halide that comes out as a metal, which is often false and then spoils the anisotropy.", "Spin–orbit coupling is added to the collinear state by second variation. In r²SCAN the spin moments within atomic spheres are Cr 3.53 μB. This calculation leaves out the U, so its moments and gap differ from the ground state's. The net spin moment gives μ₀M = 0.28 T.", "The spins come out lying in the plane at right angles to c. Along c they cost 0.065 meV per magnetic atom more, so K = −0.062 MJ/m³, to within about 0.003 from the k-points and their smearing.", "Orbital moments within atomic spheres, in second variation, with the spins along c and then along a, and positive where parallel to the atom's spin: Cr −0.019 and −0.022 μB.", "The remaining notes are on the crystal's structure and ground state.", "The magnetic order is undecided, since the lowest states are too close to rank with confidence.", "The Cr ions lie on a symmetry axis and, by a rough count from the net moment, may have their d level partly filled, and no run started from a Jahn–Teller distortion that alternates from ion to ion. So r²SCAN+U+rVV10 could have missed a gap that needs such a distortion, or an order of the orbitals or charges.", "The crystal comes out as a metal with its U, which suits insulators: a U favours moments, and an order of charges or orbitals that would open a gap can be missed."]}, "run_times": {"this_property": ["r²SCAN single point with force-theorem magnetic anisotropy, 2 runs (12 atoms, 144 k-points, spin-polarised): 52 s and 3.4 min (1,152-point k-mesh for the non-self-consistent bands) on 16 vCPUs (Intel Xeon).", "pymatgen, Ewald sums of magnetic dipoles: 1 s on 4 vCPUs (AMD EPYC).", "Together these used 69 vCPU-minutes."]}}